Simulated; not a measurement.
{"formula": "K2EuSi4O10F", "space_group": "P2_1/m", "property": "refractive index and optical absorption", "method": {"name": "r²SCAN by independent particles, moved to HSE06's gap, without excitons, local fields, phonons or spin–orbit coupling", "program": "dft", "known_error": "We have no test on magnets, and in our tests on 54 other crystals with direct gaps over 1.2 eV, it missed the refractive index measured below the gap by 3% on average."}, "notes": ["Spin–orbit coupling, which is left out, splits a partly filled f shell, and may change the gap and this spectrum markedly.", "The onsets share the error of HSE06's gap. We have no test on trivalent europium, whose empty 4f level may set the gap, and in our tests on three chalcogenides of divalent europium, whose gaps start from 4f levels, HSE06 was 1 to 1.5 eV narrower than the measured gap.", "The remaining notes are on the crystal's structure and ground state.", "r²SCAN puts Eu's filled 4f levels too high, which narrows the gap of a compound of divalent Eu or closes it, and its volume can be 5% too small. It also binds trivalent Eu too weakly, by about 0.6 eV for each Eu atom beyond its usual error, in our test against measurement.", "Beside the open 4f shell of trivalent Ce, Eu or Yb, the gap in r²SCAN usually opens at the 4f levels, and was 4 to 8 times too narrow in our tests on five oxides.", "r²SCAN can choose the wrong magnetic order, or give one to a crystal that really has none."], "caution": "Some of these results are doubtful; see the notes after them.", "structure": {"cell": {"a": 11.667, "b": 8.538, "c": 11.836, "beta": 113.06}, "sites": [["K", "2e", 0.0095, 0.25, 0.4702], ["K", "2e", 0.0917, 0.25, 0.0823], ["K", "2e", 0.4686, 0.25, 0.0351], ["K", "2e", 0.5635, 0.25, 0.4434], ["Eu", "4f", 0.2893, 0.0054, 0.713], ["Si", "4f", 0.0069, 0.0705, 0.7553], ["Si", "4f", 0.2172, 0.5711, 0.9691], ["Si", "4f", 0.2522, 0.0722, 0.3813], ["Si", "4f", 0.3894, 0.5639, 0.2341], ["O", "2e", 0.2914, 0.25, 0.3566], ["O", "2e", 0.5862, 0.25, 0.7763], ["O", "2e", 0.8363, 0.25, 0.0369], ["O", "2e", 0.9556, 0.25, 0.7452], ["O", "4f", 0.0806, 0.0366, 0.6699], ["O", "4f", 0.0929, 0.0383, 0.9014], ["O", "4f", 0.1124, 0.0466, 0.2751], ["O", "4f", 0.2558, 0.0465, 0.5144], ["O", "4f", 0.2678, 0.5113, 0.1119], ["O", "4f", 0.3186, 0.5543, 0.9117], ["O", "4f", 0.3505, 0.5422, 0.3527], ["O", "4f", 0.4931, 0.5397, 0.7526], ["F", "2e", 0.332, 0.25, 0.79], ["F", "2e", 0.7537, 0.25, 0.3474]], "relaxed_in": "r²SCAN", "starting_structure": "a measured one from the Crystallography Open Database"}, "values": {"refractive_index_at_long_wavelengths": 1.5, "electronic_permittivity": 2.24, "refractive_index_at_589_nm": 1.51, "refractive_index_at_589_nm_by_polarisation": {"along b": 1.49, "at 54° from c": 1.51, "at 31° from a": 1.52}, "birefringence_at_long_wavelengths": 0.033, "birefringence_at_589_nm": 0.035, "abbe_number": 82, "onset_of_direct_absorption_at_1_per_μm_eV": 4.3, "onset_above_band_gap_eV": 0.08, "onset_of_direct_absorption_at_10_per_μm_eV": 9.98, "direct_absorption_at_589_nm_per_μm": 0, "efficiency_of_an_ideal_solar_cell_0.5_μm_thick_by_direct_absorption_percent": 0.0}, "ground_state": {"method": "r²SCAN", "program": "dft", "energy_above_hull_meV_per_atom": 0, "magnetic_order": "ferromagnetic", "kind_of_order_is_decided_in_this_method": false}, "notes_on_the_results": {"notes": ["Every transition is moved up by 3.39 eV, which makes the least direct gap 4.25 eV, as in HSE06. The band gap in HSE06 is 4.22 eV, and without phonons nothing is absorbed between the two.", "The transition across r²SCAN's least direct gap, at Γ, is forbidden or nearly so: its Kane energy 2|p|²/m is under 0.01 eV. No transition at that point up to 3.0 eV higher has a mean Kane energy of 1 eV.", "Some polarisation reaches 1 per μm at 4.27 eV, and each has done so by 5.27 eV. But they don't all reach it at once until 5.55 eV.", "Up to 11 eV, the mean ε₂, smoothed by 0.1 eV, has a peak of 0.30 at 6.0 eV.", "The shift exceeds the gap that it corrects, so the strength of the absorption near the edge is uncertain. Where that absorption is strong, the index is uncertain too, even at long wavelengths. In a magnet one shift for all transitions is crude, and those within an ion's own shell, which colour many such crystals, are missing. r²SCAN misplaces the f levels of Eu, so the transitions from or to them are unreliable.", "The remaining notes are on the crystal's structure and ground state.", "Its Eu has a moment of about 6 μB, which marks it as trivalent, or nearly so. The real trivalent ion has no moment in its ground state, since its orbital moment, which is left out here, cancels its spin. r²SCAN also puts its one empty majority-spin 4f level at or just above the Fermi level, which closes any real gap or makes it far too narrow.", "The magnetic order is undecided, since the lowest states are too close to rank with confidence."]}, "run_times": {"this_property": ["HSE06 single point with band energies (72 atoms, 6 k-points, bands at 7 k-points, spin-polarised): 2.2 min on 32 vCPUs (AMD EPYC).", "r²SCAN single point with independent-particle optics (72 atoms, 48 k-points, 521 bands, k·p interpolation between the k-points, spin-polarised): 5.5 min on 16 vCPUs (AMD EPYC).", "r²SCAN single point with independent-particle optics (72 atoms, 48 k-points, 1 k-point for the optics, 141 empty bands, spin-polarised): 8.7 min on 16 vCPUs (AMD EPYC).", "Together these used 5.0 vCPU-hours."]}}